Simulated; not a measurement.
{"formula": "AgMg3Cl8", "space_group": "C2/m", "property": "Bader charges", "method": {"name": "r²SCAN+rVV10, with Bader's analysis of the density", "program": "our DFT code", "known_error": "In our tests on over 100 crystals, our DFT code's and VASP's mean charges of an element differed by 0.01 e in the median, and by about 0.3 e at most, in perchlorates, where our DFT code's match a calculation with all the electrons."}, "notes": ["Sites are numbered by element in the order of the structure's list, and are given only where an element's atoms differ by 0.05 e or more.", "A Bader charge is not an oxidation state: in a salt it's usually smaller, and in an alloy it also counts how the atoms share the space.", "Our own script averages the atoms' charges, and gives any maximum of the density on a bond between two like atoms of a non-metal or metalloid to those atoms.", "The remaining notes are on the crystal's structure and ground state.", "Without a U, the gap in r²SCAN+rVV10 of a compound with moments on an open d shell can be several times too narrow.", "r²SCAN+rVV10 can choose the wrong magnetic order, or give one to a crystal that really has none."], "caution": "The crystal's structure or ground state is in some doubt; see the notes after the results.", "values": {"mean_charges_e": {"Ag": 0.84, "Mg": 1.74, "Cl": -0.76}, "charges_of_unlike_sites_e": {"Cl1": -0.81, "Cl2": -0.87, "Cl3": -0.67}, "mean_basin_volumes_Å3": {"Ag": 16.2, "Mg": 5.5, "Cl": 29.6}}, "structure": {"cell": {"a": 12.928, "b": 7.194, "c": 7.126, "beta": 125.44}, "sites": [["Ag", "2a", 0, 0, 0], ["Mg", "2b", 0, 0.5, 0], ["Mg", "4e", 0.25, 0.25, 0], ["Cl", "4i", 0.2662, 0, 0.2484], ["Cl", "4i", 0.261, 0, 0.7645], ["Cl", "8j", 0.0074, 0.2482, 0.7649]], "relaxed_in": "r²SCAN+rVV10", "starting_structure": "a calculated one from the Alexandria database"}, "ground_state": {"method": "r²SCAN+rVV10", "program": "our DFT code", "energy_above_hull_meV_per_atom": 18, "magnetic_order": "antiferromagnetic"}, "notes_on_the_results": {"notes": ["The remaining notes are on the crystal's structure and ground state.", "Against the structure on which the magnetic orders were first compared, the lowest one's relaxation strains the crystal by up to 2.2% and shifts atoms by up to 0.12 Å."]}, "run_times": {"this_property": ["Our DFT code, r²SCAN+rVV10 single point with Bader charges (24 atoms, 192 k-points, spin-polarised): 1.8 min on 16 vCPUs (Intel Xeon)."]}}